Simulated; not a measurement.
{"formula": "Sc4ZnC2S", "space_group": "P-6m2", "property": "magnetic ground state among collinear orders", "method": {"name": "r²SCAN", "program": "dft", "known_error": "On metals with no moment on V to Ni or in an f shell in our tests, it told rightly whether a magnet has a net moment or is an antiferromagnet in 4 of 7, gave moments to 7 of 18 that have no magnetic order, and made weak magnets' moments several times too large. Its competing phases and elements may have used any of our builds. Put on one zero, their energies agreed within 0.13 meV per atom in nine of ten, but about one magnetic run in fifty ended in another state."}, "notes": ["The moments are spins alone, and a site's is that within a sphere whose radius is about 0.4 of its atom's shortest bond.", "A label such as Sc2 counts that element's sites, in the structure's order.", "r²SCAN can give a metal moments that are too large, or that the real one lacks, and can choose the wrong order."], "caution": "Some of these results are doubtful; see the notes after them.", "structure": {"cell": {"a": 3.401, "c": 12.983}, "sites": [["Sc", "2g", 0, 0, 0.3643], ["Sc", "2h", "1/3", "2/3", 0.1767], ["Zn", "1a", 0, 0, 0], ["C", "2i", "2/3", "1/3", 0.2683], ["S", "1d", "1/3", "2/3", 0.5]], "relaxed_in": "r²SCAN", "starting_structure": "a calculated one from the Open Quantum Materials Database"}, "values": {"magnetic_order": "antiferromagnetic", "kind_of_order_is_decided_in_this_method": false, "net_moment_μB_per_formula_unit": 0.0, "site_moments_μB": {"Sc2": [0.11, -0.11], "Zn": [0.19, -0.19]}, "list_of_orders": [{"order": "the ground state's order (spins opposed in none of the Zn–Zn pairs at 3.40 Å and all at 12.98 Å)", "energy_meV_per_magnetic_atom": -0.2}, {"order": "spins opposed in none of the Zn–Zn pairs at 3.40 Å and half at 12.98 Å", "energy_meV_per_magnetic_atom": -0.1}, {"order": "parallel spins", "energy_meV_per_magnetic_atom": 0}, {"order": "spins opposed in 1/3 of the Zn–Zn pairs at 3.40 Å and none at 12.98 Å", "energy_meV_per_magnetic_atom": 3.2}]}, "ground_state": {"method": "r²SCAN", "program": "dft", "energy_above_hull_meV_per_atom": 82}, "notes_on_the_results": {"notes": ["By their coarse meshes of k-points, the list's energies can be several meV off.", "The magnetic order is undecided, since the lowest states are too close to rank with confidence. One of them has a net moment of 1.2 μB per formula unit, and the values are for another. Spins are parallel out to 8.21 Å, and opposed in all of the Sc2–Sc2 pairs at 8.39 Å and in none of the Sc2–Zn pairs at 8.86 Å. The spins form (001) layers 2.3 to 8.4 Å apart, three up and three down.", "This is the lowest state found from seven collinear starts. The list's distances and energies, per magnetic atom, are from rougher runs with fewer k-points, on the structure relaxed from parallel spins. With the full k-points, and relaxed only where that promised a gain, this state lies 0.3 meV per magnetic atom below parallel spins. Relaxing this order promised next to no gain, so its structure is the one to which the parallel start relaxed. The list leaves out further states, from +5.7 up. The atoms that count as magnetic here are half of the Sc and all of the Zn."]}}